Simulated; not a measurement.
{"formula": "Y2CoZn", "space_group": "Amm2", "property": "orbital make-up of the electronic states", "method": {"name": "r²SCAN, with Löwdin's projections of the states", "program": "our DFT code", "known_error": "In our tests on 61 crystals, our DFT code and VASP agreed within 0.05 eV on a centre and 1 point on a share nine times in ten, but another choice of orbitals often changes a share by 10 to 60% of itself, and typically moves a centre by 0.1 eV, or by 0.3 for an early metal's d and 0.7 for a metal's p."}, "notes": ["Our DFT code projects the states on free atoms' orbitals, made orthogonal by Löwdin's method, and our own script averages over energy, so counts and shares are approximate.", "A shell's centre is the mean energy of the middle 80% of its filled states, over all its element's atoms, and its marks are the means around their 10% and 90% points. Its count includes its share of the bonds, so a formally empty shell has one too.", "In our tests against measurement (in arXiv:1505.05245 and arXiv:2007.11150), r²SCAN put the d states of Zn and Cd 1.6 to 3.2 eV too high.", "Energies are from the Fermi level, and states are counted down to −12 eV, or −17 for Y 4d and Zn 3d. A shell may have gaps between its marks, so its centre is a mean and needn't be a level. Weight in a distant band can pull a mark far out, and the centre too.", "Densities of states are of both spins, and are converged to about 5%, except beside narrow peaks and in dips. Those at the Fermi level are averaged over about 0.1 eV, so beside a steep edge they take in its tail.", "The rest of the states lies in shells that aren't named, such as most elements' outer s, or in no orbital, as between the atoms. Most metals' empty p shells aren't projected on, so their neighbours' counts and shares take in part of that weight.", "The d shell of Y is wide enough to take in part of the neighbours' states, so its weight in the filled states and at the Fermi level can be too high.", "The remaining notes are on the crystal's structure and ground state.", "r²SCAN puts the magnetic metals Cr, Fe and Co too low in energy beside many of their compounds, so one that has been made can seem unstable, most of all where that element is among its competing phases.", "r²SCAN can give a metal moments that are too large, or that the real one lacks, and can choose the wrong order."], "caution": "The crystal's structure or ground state is in some doubt; see the notes after the results.", "values": {"filled_shells": {"Y 4d": {"electrons_per_atom": 2.3, "centre_eV": -1.58, "lower_mark_eV": -4.1, "upper_mark_eV": -0.3}, "Co 3d": {"electrons_per_atom": 7.9, "centre_eV": -1.85, "lower_mark_eV": -2.8, "upper_mark_eV": -0.8}, "Zn 3d": {"electrons_per_atom": 9.9, "centre_eV": -7.4, "lower_mark_eV": -7.5, "upper_mark_eV": -7.3}}, "states_at_the_fermi_level_per_eV_per_atom": 0.65, "mean_states_per_eV_per_atom_in_ranges_from_the_fermi_level": {"−1.5 to 0 eV": 1.08, "−0.3 to 0 eV": 0.66, "0 to 0.3 eV": 0.77, "0 to 1.5 eV": 0.93}, "shares_at_the_fermi_level_percent": {"Y 4d": 59, "Co 3d": 17, "the rest": 23}, "states_at_the_fermi_level_per_eV_per_atom_of_its_element": {"Y 4d": 0.78, "Co 3d": 0.44, "Zn 3d": 0.01}}, "structure": {"cell": {"a": 4.389, "b": 3.812, "c": 10.504}, "sites": [["Y", "2a", 0, 0, 0], ["Y", "2b", 0.5, 0, 0.2846], ["Co", "2a", 0, 0, 0.7102], ["Zn", "2b", 0.5, 0, 0.576]], "relaxed_in": "r²SCAN", "starting_structure": "a calculated one from the Alexandria database"}, "ground_state": {"method": "r²SCAN", "program": "our DFT code", "energy_above_hull_meV_per_atom": 75, "magnetic_order": "antiferromagnetic", "kind_of_order_is_decided_in_this_method": false}, "notes_on_the_results": {"notes": ["Within 1.5 eV of the Fermi level the density of states, per eV and atom and averaged over about 0.1 eV, is highest (1.81) at −1.15 eV. It stays above half of that from −1.38 to −0.83 eV. Within 1.5 eV of the Fermi level it is lowest (0.65) at the Fermi level.", "The remaining notes are on the crystal's structure and ground state.", "Another structure of this formula, one built by analogy in space group Fm-3m, lies 51 meV per atom below the crystal.", "The magnetic order is undecided, since the lowest states are too close to rank with confidence.", "Against the structure on which the magnetic orders were first compared, the lowest one's relaxation strains the crystal by up to 2.8%."]}, "run_times": {"this_property": ["Our DFT code, r²SCAN single point with density of states (8 atoms, 400 k-points, 2,592-point k-mesh for the density of states, spin-polarised): 41 s on 16 vCPUs (AMD EPYC)."]}}